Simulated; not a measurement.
{"formula": "La2RhIrP2O2", "space_group": "P-4m2", "property": "optical response and colour of a metal", "method": {"name": "r²SCAN", "program": "dft", "known_error": "In our tests on 21 metals, its reflectance near 633 nm missed the measured one by 4 percentage points in the median, but by 19 to 28 in copper, TiN and AuAl₂, and in an earlier test by 38 in VN."}, "notes": ["The spectrum is that of independent particles, without local fields or spin–orbit coupling. The free electrons' damping isn't calculated, but taken as 0.1 eV. The transitions between bands are smeared by 0.1 eV, and their lifetimes, which would smooth peaks and dips, are left out.", "A reflectance is a flat surface's at normal incidence, and the colour is that of its mirror reflection in daylight. They and ε are means over polarisations. The film is free-standing and has that mean ε, and the sunlight is AM1.5G. The sphere is far smaller than the wavelength, and a value for a range is a mean over photon energy. The dip is the lowest clear local minimum from 390 to 750 nm, and its place is only rough.", "r²SCAN misplaces the f levels of La, so the transitions from or to them are unreliable.", "The lowest plasmon is taken as the first energy at which ε₁ rises through zero with an ε₂ under 2, or under 5 if that zero is sharp. The strongest peak of energy loss can lie far higher. Over 8 eV ε₁ often grazes zero, so the plasmon can be many eV wide, and another zero could have counted. Its energy hasn't been tested against measurement."], "structure": {"cell": {"a": 4.019, "c": 8.619}, "sites": [["La", "2g", 0, 0.5, 0.3554], ["Rh", "1a", 0, 0, 0], ["Ir", "1b", 0.5, 0.5, 0], ["P", "2g", 0, 0.5, 0.8565], ["O", "1c", 0.5, 0.5, 0.5], ["O", "1d", 0, 0, 0.5]], "relaxed_in": "r²SCAN", "starting_structure": "a calculated one from the Open Quantum Materials Database"}, "values": {"unscreened_plasma_energy_of_free_electrons_eV": 3.28, "least_unscreened_plasma_energy_over_polarisations_eV": 0.24, "polarisation_of_plasmon_and_onset": "across c", "lowest_plasmon_eV": 15.49, "interband_onset_eV": null, "reflectance_percent": {"450 nm": 34, "550 nm": 36, "633 nm": 29, "650 nm": 28}, "permittivity_at_633_nm": {"ε1": 9.1, "ε2": 4.6}, "dip_in_reflectance": {"wavelength_nm": 420, "reflectance_percent": 31}, "interband_ε2": {"0.5 eV": 8.1, "0.75 eV": 6.0, "1 eV": 5.9, "1.25 eV": 4.5, "1.5 eV": 3.3, "2 eV": 4.6, "3 eV": 7.9, "5 eV": 4.6}, "colour_CIELAB": {"L*": 65, "a*": -9, "b*": 0, "C*": 9}, "sunlight_absorbed_by_an_opaque_piece_percent": 63, "daylight_through_a_10_nm_film_percent": 45, "width_of_hyperbolic_range_eV": 0.57, "absorption_of_a_small_sphere_in_water_um2_per_um3": {"400 to 700 nm": 11, "700 to 1350 nm": 9.2}, "mean_interband_ε2_from_800_to_2500_nm": 5.4}, "ground_state": {"method": "r²SCAN", "program": "dft", "energy_above_hull_meV_per_atom": 0, "magnetic_order": "none"}, "notes_on_the_results": {"notes": ["The free electrons' plasma energy is 3.28 eV (4.0 across c and 0.2 along c). The plasmon is given for light polarised across c, where the crystal conducts best. That polarisation's ε₁ first rises through zero at 1.34 eV, but with an ε₂ of 6.0 that is too damped to count as a plasmon. The lowest zero that is sharp, or has little loss, is the plasmon at 15.49 eV.", "Up to 8 eV, the mean ε₂ of the transitions between bands has local peaks of 11 at 2.5 eV, 9.8 at 3.3 eV and 6.7 at 6.3 eV. For light polarised across c, the ε₂ of the transitions between bands is already over 1 at 0.3 eV, the lowest energy that is looked at, so no onset is given. A clear window, in which it stays under 1 just above the plasmon, is looked for only where the plasmon lies under 5 eV.", "At 633 nm, depending on the polarisation, it reflects 28% across c and 32% along c, a contrast of 4 points.", "Between 0.5 and 5 eV, a small sphere of it in water absorbs with its most prominent peak at 4.52 eV, where its cross-section for each volume is 46 μm² per μm³ and ε is 0.19 + 4.9i for the polarisation that absorbs most. The sphere's plasmon needs ε₁ near −3.5 and a small ε₂.", "From 0.3 eV, the lowest energy that is looked at, to 0.87 eV the crystal is hyperbolic: ε₁ is negative for one polarisation and positive for another, and in both larger in size than ε₂. The loss matters least at 0.39 eV, where ε is −85 + 40i across c and 9.1 + 0.31i along c. Its upper end is set by the negative ε₁, and just beyond it ε is −10 + 10i across c."]}, "run_times": {"this_property": ["r²SCAN single point with independent-particle optics (8 atoms, 432 k-points, 76 empty bands, k·p interpolation between the k-points): 19 min on 4 vCPUs (AMD EPYC)."]}}